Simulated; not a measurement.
{"material": "HfO2 with Y on 6.25% of the cation sites, compensating vacancies on 1.56% of the O sites and uncompensated vacancies on 1.56% of the O sites, stress-free", "series": ["HfO2 with 2 Y on cation sites, 1 anion vacancy and n uncompensated anion vacancies, in a cell of 32 formula units, stress-free: the number n changes", "Fluorite oxides with 2 Y on cation sites, 1 anion vacancy and 1 uncompensated anion vacancy, in a cell of 32 formula units, stress-free: the host changes", "HfO2 with 2 X on cation sites, 1 anion vacancy and 1 uncompensated anion vacancy, in a cell of 32 formula units, stress-free: the element X changes"], "method": "Plane-wave PAW DFT in our DFT code, with static nuclei, in a neutral periodic cell of 32 formula units, Hf30Y2O62. Structures were searched with the learned potential PET-MAD, which also proposed the steps, and relaxed on r²SCAN+rVV10's forces at the k-point (¼, ¼, ¼). Values in r²SCAN, PBEsol and LDA are each relaxed again in that functional, on its own lattice, and HSE06's are single points on the r²SCAN+rVV10 structures. Energies, gaps and charges are taken on four k-points that include Γ, after a search for lower electronic states, which also tries spin in the main method, and in the others if the gap is narrow. A gap is between the last filled and the first empty level there, a defect's included. The smooth cutoff is centred at 570 eV, or 510 eV in HSE06. The cell's edges are free and its angles held. The polar phase's long axis is a, its polar and spacer layers alternate along b, and its polar axis is c. Space groups are those of the pure oxides. The starting state was tested for a plateau by relaxing its atoms further, towards 0.001 eV/Å, and then its cell if they moved, and any fall of over 0.5 meV per formula unit was kept. The reversed states and any minimum on a route weren't tested so. The cations are in one fixed quasi-random arrangement. Coordinations are Hoppe's effective ones, with their weighted bond lengths. The dopants' and vacancies' sites aren't searched again in the reversed state, so it can differ in energy. Uniform reversal is a climbing elastic band on which the rows of anions along c are held in step, as is the ions' net shift along a and b. The atoms are otherwise free. A barrier is its top over the starting state. That top wasn't tested for a second unstable direction, so a lower way may lie beside it. The polarisation is half the charge that a reversal moves along c, by Berry phases. Those phases, and the images' and the reversed state's energies, are at (¼, ¼, ¼). The steepest slope is the field along c at which the band's own path would run downhill throughout. Nothing is relaxed in a field, so it only estimates the intrinsic coercive field. Real films switch by nuclei and moving walls, at lower fields. The free path holds no atoms, and its barrier depends on the cell's size. It was searched with PET-MAD, on which its way between the saddles rests. The other methods have only the saddle that is highest in the main one. PET-MAD would relax an uncompensated vacancy as a charged one, so it searched with those filled, and DFT refined the summits with them empty. So a path that begins at such a vacancy wasn't looked for.", "known_errors": ["The checks against measurements give mean differences, for r²SCAN+rVV10 unless another method is named. Our marks were set beforehand. A value's is in brackets, and changes between compositions or stresses have to be within 50% of their size, with 80% going the right way.", "The polarisation by the tetragonal route, against spontaneous ones inferred from Y-doped HfO2 films: 12% off on 3 values (mark 20%). This met our marks.", "That polarisation, against √3 times the remanent one of (111) HfO2 films with Ce, Y or Zr: 2.1 times as large on 5 values (mark 20%); the changes are 46% off; 2 of 2 go the right way. This missed our marks. A remanent value counts only the part of a film that is polar and switches.", "The steepest slope of a uniform reversal's energy against its polarisation, on the route where it's least, against the coercive fields along c of (111) HfO2 films with Ce, Y or Zr: 7.7 times as large on 5 values (mark 50%). This missed our marks. Films switch by nuclei and moving walls.", "Barriers have no measured values. Other dopants weren't checked, nor the effects of vacancies or strain.", "VASP's r²SCAN+rVV10 differs by 4% on 22 barriers (of 74 meV per formula unit on average).", "In undoped crystals, on 24 barriers (of 106 meV per formula unit on average), the differences from the RPA are 5% for r²SCAN+rVV10, 7% for r²SCAN, 5% for PBEsol, 9% for LDA and 12% for HSE06.", "The free path is searched twice, the second time harder, and the lower sound one is kept. ", "Our DFT code warns that the Berry phases' mesh is coarse, but 2×2×4 k-points changed 15 polarisations by 0.3% at most.", "Another quasi-random arrangement of the dopants changed 48 uniform barriers by 11% on average, and 37 meV per formula unit at most."], "starting_state": {"r²SCAN+rVV10": {"a_b_c_A": [5.241, 5.029, 5.066], "volume_per_cation_site_A3": 33.38, "by_element": {"Y": {"coordination": 6.3, "bond_A": 2.251, "bader_charge_e": 2.23}, "Hf": {"coordination": 6.6, "bond_A": 2.128, "bader_charge_e": 2.69}, "O": {"coordination": 3.4, "bond_A": 2.132, "bader_charge_e": -1.37}}, "mean_anion_shifts_from_fluorite_A": {"tetragonal_along_a": 0.347, "polar_along_c": 0.276, "antipolar_along_c": 0.279}}, "gap_eV": {"r²SCAN+rVV10": 1.63, "HSE06": 2.23}}, "uniform_reversal": {"by the tetragonal structure": {"motion": "The threefold oxygens go back through their fluorite sites, and the same layers end polar.", "barrier_meV_per_formula_unit": {"r²SCAN+rVV10": 72.7, "r²SCAN": 72.4, "PBEsol": 67.7, "LDA": 65.7, "HSE06": 66.9}, "polarisation_uC_per_cm2": {"r²SCAN+rVV10": 49.4, "r²SCAN": 47.6, "PBEsol": 49.8, "LDA": 52.0}, "steepest_slope_as_a_field_there_and_back_MV_per_cm": {"r²SCAN+rVV10": [14.9, 12.9], "r²SCAN": [15.0, 12.7], "PBEsol": [14.8, 12.6], "LDA": [13.9, 12.2]}, "reversed_state's_energy_meV_per_formula_unit": {"r²SCAN+rVV10": 26.7, "r²SCAN": 26.0, "PBEsol": 23.9, "LDA": 25.0}, "r²SCAN+rVV10": {"band": "It began as a straight one by the undistorted tetragonal structure, since a band by way of the relaxed tetragonal minimum was higher.", "anions'_mean_travel_against_the_cations_A": 0.548, "effective_charge_of_an_anion_over_that_travel_e": -1.94, "images": {"charge_switched_uC_per_cm2": [0.0, 1.7, 4.5, 9.6, 15.0, 20.6, 26.9, 33.5, 45.2, 58.5, 70.6, 73.2, 78.0, 83.6, 88.8, 93.8, 98.8], "energy_meV_per_formula_unit": [0.0, 0.7, 4.0, 16.1, 33.0, 47.9, 57.3, 59.6, 57.7, 64.3, 72.7, 72.1, 67.8, 56.6, 42.6, 31.2, 26.7], "largest_force_left_eV_per_A": 0.05}}, "top": {"r²SCAN+rVV10": {"a_b_c_A": [5.198, 5.067, 5.069], "volume_per_cation_site_A3": 33.38, "by_element": {"Y": {"coordination": 6.8, "bond_A": 2.26, "bader_charge_e": 2.24}, "Hf": {"coordination": 6.3, "bond_A": 2.127, "bader_charge_e": 2.69}, "O": {"coordination": 3.3, "bond_A": 2.133, "bader_charge_e": -1.37}}, "mean_anion_shifts_from_fluorite_A": {"tetragonal_along_a": 0.278, "polar_along_c": -0.108, "antipolar_along_c": -0.079}}, "gap_eV": {"r²SCAN+rVV10": 1.6, "HSE06": 2.27}}}, "with the layers changing roles": {"motion": "The spacer layers turn polar as the polar ones turn into spacers. Halfway is the Pbcn structure, or the tetragonal one where the antipolar shift vanishes.", "barrier_meV_per_formula_unit": {"r²SCAN+rVV10": 64.6, "r²SCAN": 65.2, "PBEsol": 60.5, "LDA": 56.5, "HSE06": 60.0}, "polarisation_uC_per_cm2": {"r²SCAN+rVV10": 52.7, "r²SCAN": 50.9, "PBEsol": 53.1, "LDA": 55.3}, "steepest_slope_as_a_field_there_and_back_MV_per_cm": {"r²SCAN+rVV10": [14.8, 10.0], "r²SCAN": [14.8, 9.6], "PBEsol": [14.0, 9.4], "LDA": [13.5, 9.3]}, "reversed_state's_energy_meV_per_formula_unit": {"r²SCAN+rVV10": 9.8, "r²SCAN": 9.3, "PBEsol": 8.4, "LDA": 8.6}, "antipolar_shift_near_halfway_A": {"r²SCAN+rVV10": 0.03, "r²SCAN": 0.05, "PBEsol": 0.02, "LDA": 0.03}, "r²SCAN+rVV10": {"anions'_mean_travel_against_the_cations_A": 0.549, "effective_charge_of_an_anion_over_that_travel_e": -2.07, "images": {"charge_switched_uC_per_cm2": [0.0, 5.2, 10.5, 16.2, 22.3, 27.5, 33.1, 52.9, 59.2, 64.4, 74.8, 83.3, 90.5, 99.3, 105.5], "energy_meV_per_formula_unit": [0.0, 5.2, 18.7, 36.1, 50.8, 57.8, 59.9, 59.9, 63.0, 64.6, 59.3, 45.3, 30.9, 17.6, 9.8], "largest_force_left_eV_per_A": 0.08}}, "top": {"r²SCAN+rVV10": {"a_b_c_A": [5.191, 5.065, 5.065], "volume_per_cation_site_A3": 33.3, "by_element": {"Y": {"coordination": 6.9, "bond_A": 2.271, "bader_charge_e": 2.24}, "Hf": {"coordination": 6.4, "bond_A": 2.131, "bader_charge_e": 2.69}, "O": {"coordination": 3.3, "bond_A": 2.137, "bader_charge_e": -1.38}}, "mean_anion_shifts_from_fluorite_A": {"tetragonal_along_a": 0.267, "polar_along_c": -0.074, "antipolar_along_c": 0.079}}, "gap_eV": {"r²SCAN+rVV10": 1.53, "HSE06": 2.16}}}, "across the cation planes": {"motion": "The threefold oxygens go on through a plane of cations, by the Pbcm structure. That moves charge the opposite way to the other two routes.", "barrier_meV_per_formula_unit": {"r²SCAN+rVV10": 163.4, "r²SCAN": 176.6, "PBEsol": 162.7, "LDA": 157.6, "HSE06": 194.6}, "polarisation_uC_per_cm2": {"r²SCAN+rVV10": 67.3, "r²SCAN": 68.5, "PBEsol": 67.1, "LDA": 66.9}, "steepest_slope_as_a_field_there_and_back_MV_per_cm": {"r²SCAN+rVV10": [18.6, 17.1], "r²SCAN": [20.1, 18.2], "PBEsol": [19.3, 17.5], "LDA": [19.1, 17.5]}, "reversed_state's_energy_meV_per_formula_unit": {"r²SCAN+rVV10": 12.3, "r²SCAN": 12.2, "PBEsol": 11.4, "LDA": 11.9}, "r²SCAN+rVV10": {"anions'_mean_travel_against_the_cations_A": 0.712, "effective_charge_of_an_anion_over_that_travel_e": -2.03, "images": {"charge_switched_uC_per_cm2": [0.0, 7.2, 17.6, 31.6, 48.5, 67.4, 86.9, 104.4, 118.1, 127.8, 134.6], "energy_meV_per_formula_unit": [0.0, 9.1, 41.4, 95.2, 143.9, 163.4, 143.7, 95.1, 47.0, 19.6, 12.3], "largest_force_left_eV_per_A": 0.07}}, "top": {"r²SCAN+rVV10": {"a_b_c_A": [5.275, 4.989, 4.946], "volume_per_cation_site_A3": 32.54, "by_element": {"Y": {"coordination": 6.3, "bond_A": 2.267, "bader_charge_e": 2.23}, "Hf": {"coordination": 6.1, "bond_A": 2.114, "bader_charge_e": 2.67}, "O": {"coordination": 3.1, "bond_A": 2.108, "bader_charge_e": -1.36}}, "mean_anion_shifts_from_fluorite_A": {"tetragonal_along_a": 0.369, "polar_along_c": 0.619, "antipolar_along_c": 0.62}}, "gap_eV": {"r²SCAN+rVV10": 1.27, "HSE06": 1.8}}}}, "easiest_uniform_route": {"r²SCAN+rVV10": "with the layers changing roles", "r²SCAN": "with the layers changing roles", "PBEsol": "with the layers changing roles", "LDA": "with the layers changing roles", "HSE06": "with the layers changing roles"}, "lowest_free_path_found": {"search": "PET-MAD relaxed 14 paths, towards 3 reversed states. The one that was kept, by its r²SCAN+rVV10 top, began as the route across the cation planes, taken by single rows of oxygen. It has 10 high summits in PET-MAD, of which r²SCAN+rVV10 refined 2.", "barrier_meV_per_formula_unit": {"r²SCAN+rVV10": 49.8, "r²SCAN": 54.6, "PBEsol": 49.0, "LDA": 47.7, "HSE06": 60.4}, "PET-MAD": {"deepest_well_on_the_way_under_both_polar_states_meV_per_formula_unit": 7}, "r²SCAN+rVV10": {"barrier_eV_per_cell": 1.59, "barrier_over_the_lowest_uniform_one": 0.77, "rows_of_oxygen_at_the_top": {"under a fifth of the way": 6, "on their way": 2, "over four fifths of the way": 0}}, "top": {"r²SCAN+rVV10": {"a_b_c_A": [5.231, 5.007, 5.053], "volume_per_cation_site_A3": 33.09, "by_element": {"Y": {"coordination": 6.2, "bond_A": 2.259, "bader_charge_e": 2.23}, "Hf": {"coordination": 6.5, "bond_A": 2.127, "bader_charge_e": 2.68}, "O": {"coordination": 3.3, "bond_A": 2.128, "bader_charge_e": -1.37}}, "mean_anion_shifts_from_fluorite_A": {"tetragonal_along_a": 0.359, "polar_along_c": 0.425, "antipolar_along_c": 0.433}}, "gap_eV": {"r²SCAN+rVV10": 1.64, "HSE06": 2.24}}}, "changes": {"from": "HfO2 with Y on 6.25% of the cation sites and compensating vacancies on 1.56% of the O sites, stress-free", "the barrier to uniform reversal by the tetragonal structure, in meV per formula unit": {"r²SCAN+rVV10": 6.3, "r²SCAN": 6.3, "PBEsol": 5.7, "LDA": 5.5, "HSE06": 5.9, "methods_agree_on_the_sign": "yes"}, "the barrier to uniform reversal with the layers changing roles, in meV per formula unit": "Not compared, as the two cases' bands pass by different structures halfway.", "the barrier to uniform reversal across the cation planes, in meV per formula unit": {"r²SCAN+rVV10": -0.9, "r²SCAN": 0.6, "PBEsol": -2.1, "LDA": -4.7, "HSE06": 1.6, "methods_agree_on_the_sign": "too close to tell"}, "the barrier on the lowest free path found, in meV per formula unit": {"r²SCAN+rVV10": -1.4, "PBEsol": -1.5, "LDA": -1.8, "methods_agree_on_the_sign": "too close to tell"}, "the polarisation that reverses by the tetragonal structure, in μC/cm²": {"r²SCAN+rVV10": 0.4, "r²SCAN": 0.1, "PBEsol": 0.3, "LDA": 0.3, "methods_agree_on_the_sign": "too close to tell"}, "the polarisation that reverses across the cation planes, in μC/cm²": {"r²SCAN+rVV10": -0.2, "r²SCAN": 0.0, "PBEsol": 0.0, "LDA": -0.1, "methods_agree_on_the_sign": "too close to tell"}}, "r²SCAN+rVV10_structure_at_the_top_with_the_layers_changing_roles": {"cell_A": [[10.383, 0.0, 0.0], [0.0, 10.13, 0.0], [0.0, 0.0, 10.131]], "fractional_positions": {"Y": "0.9993 0.9949 0.0242; 0.2419 0.5004 0.2753", "Hf": "0.0072 0.9954 0.5244; 0.9919 0.2514 0.2759; 0.9942 0.2559 0.7760; 0.0036 0.4988 0.0240; 0.0115 0.4916 0.5256; 0.9911 0.7481 0.2726; 0.9943 0.7493 0.7710; 0.2405 0.9937 0.2800; 0.2436 0.9915 0.7721; 0.2379 0.2314 0.0066; 0.2637 0.2524 0.5254; 0.2424 0.5003 0.7780; 0.2530 0.7562 0.0290; 0.2612 0.7513 0.5252; 0.5000 0.0094 0.0243; 0.5111 0.0063 0.5176; 0.5077 0.2400 0.2824; 0.4936 0.2612 0.7804; 0.5103 0.5154 0.0123; 0.5050 0.5000 0.5213; 0.4960 0.7534 0.2732; 0.4919 0.7623 0.7731; 0.7469 0.0010 0.2696; 0.7472 0.9951 0.7708; 0.7536 0.2500 0.0187; 0.7577 0.2545 0.5247; 0.7398 0.5024 0.2692; 0.7485 0.5005 0.7687; 0.7531 0.7539 0.0160; 0.7559 0.7534 0.5205", "O": "0.1558 0.1105 0.1363; 0.0879 0.1081 0.3760; 0.1687 0.1075 0.6228; 0.1078 0.1254 0.8801; 0.1060 0.3614 0.1440; 0.1415 0.3586 0.4067; 0.1083 0.3669 0.6528; 0.1422 0.3723 0.8980; 0.1470 0.6145 0.1200; 0.0895 0.6152 0.3855; 0.1621 0.6132 0.6318; 0.0891 0.6089 0.8746; 0.1102 0.8597 0.1546; 0.1491 0.8678 0.4033; 0.1031 0.8684 0.6486; 0.1452 0.8628 0.8927; 0.3992 0.1662 0.1279; 0.3544 0.1287 0.3874; 0.4196 0.1426 0.6354; 0.3515 0.1270 0.8809; 0.4000 0.3772 0.3875; 0.3559 0.3868 0.6477; 0.3885 0.3798 0.9147; 0.3985 0.6291 0.1353; 0.3513 0.6405 0.3891; 0.4138 0.6380 0.6341; 0.3467 0.6352 0.8843; 0.3539 0.8893 0.1471; 0.4002 0.8821 0.3982; 0.3550 0.8812 0.6504; 0.3937 0.8830 0.9018; 0.6446 0.1318 0.1474; 0.6665 0.1073 0.6222; 0.6001 0.1326 0.8900; 0.5770 0.3865 0.1491; 0.6494 0.3645 0.3912; 0.6045 0.3662 0.6443; 0.6430 0.3837 0.8962; 0.6489 0.6291 0.1360; 0.5938 0.6186 0.3845; 0.6610 0.6108 0.6282; 0.6023 0.6347 0.8836; 0.5972 0.8828 0.1486; 0.6487 0.8792 0.3987; 0.6050 0.8683 0.6472; 0.6399 0.8857 0.9016; 0.8906 0.1392 0.1418; 0.8365 0.1351 0.3872; 0.9155 0.1375 0.6342; 0.8466 0.1304 0.8845; 0.8436 0.3837 0.1451; 0.8961 0.3838 0.3976; 0.8586 0.3821 0.6504; 0.8928 0.3742 0.9009; 0.8999 0.6329 0.1316; 0.8368 0.6392 0.3764; 0.9088 0.6352 0.6279; 0.8458 0.6270 0.8851; 0.8470 0.8748 0.1491; 0.8994 0.8809 0.3962; 0.8544 0.8831 0.6428; 0.8850 0.8696 0.8888"}}, "run_times": ["tighter r²SCAN+rVV10 relaxations of the phases in our DFT code, 5 runs (94 atoms): 64 to 1,256 s each on 8 vCPUs (AMD EPYC, Intel Xeon).", "one route's r²SCAN+rVV10 relaxations and elastic bands in our DFT code, with starts and steps from PET-MAD, 4 runs (94 atoms): 2,523 to 4,857 s each on 8 vCPUs (AMD EPYC, Intel Xeon).", "a search for paths with PET-MAD, and its r²SCAN+rVV10 saddles in our DFT code, 2 runs (94 atoms): 1,791 to 2,473 s each on 16 vCPUs (Intel Xeon).", "r²SCAN+rVV10 single points in our DFT code, with a search for lower electronic states and Bader charges (94 atoms): 2,225 s on 16 vCPUs (Intel Xeon).", "the phases, bands and saddle relaxed again in r²SCAN, in our DFT code, with steps from PET-MAD (94 atoms): 7,433 s on 8 vCPUs (Intel Xeon).", "tighter r²SCAN relaxations of the phases in our DFT code (94 atoms): 497 s on 8 vCPUs (Intel Xeon).", "r²SCAN single points in our DFT code, with a search for lower electronic states (94 atoms): 890 s on 8 vCPUs (Intel Xeon).", "the phases, bands and saddle relaxed again in PBEsol, in our DFT code, with steps from PET-MAD (94 atoms): 1,533 s on 8 vCPUs (AMD EPYC).", "tighter PBEsol relaxations of the phases in our DFT code (94 atoms): 556 s on 8 vCPUs (Intel Xeon).", "PBEsol single points in our DFT code, with a search for lower electronic states (94 atoms): 299 s on 8 vCPUs (Intel Xeon).", "the phases, bands and saddle relaxed again in LDA, in our DFT code, with steps from PET-MAD (94 atoms): 4,487 s on 8 vCPUs (Intel Xeon).", "tighter LDA relaxations of the phases in our DFT code (94 atoms): 371 s on 8 vCPUs (Intel Xeon).", "LDA single points in our DFT code, with a search for lower electronic states (94 atoms): 1,125 s on 8 vCPUs (Intel Xeon).", "HSE06 single points in our DFT code, with a search for lower electronic states (94 atoms): 196 s on one H100.", "r²SCAN+rVV10 single points in our DFT code, with a search for lower electronic states and Berry phases (94 atoms): 2,247 s on 16 vCPUs (AMD EPYC).", "r²SCAN single points in our DFT code, with a search for lower electronic states and Berry phases (94 atoms): 3,175 s on 8 vCPUs (Intel Xeon).", "PBEsol single points in our DFT code, with a search for lower electronic states and Berry phases (94 atoms): 2,066 s on 8 vCPUs (Intel Xeon).", "LDA single points in our DFT code, with a search for lower electronic states and Berry phases (94 atoms): 732 s on 8 vCPUs (AMD EPYC)."]}